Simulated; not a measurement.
{"formula": "Sc2OsTl", "space_group": "P4/mmm", "property": "Mössbauer parameters", "of": {"nucleus": "189Os"}, "method": {"name": "r²SCAN", "program": "dft", "known_error": "These runs use's own PAW data, which differ from the ground state's."}, "notes": ["The parameters are for atoms at rest. Velocities are for the γ ray of 36.2 keV. The coupling is eQVzz, for the ground level's tabulated quadrupole moment Q of +860 mb (Stone, IAEA, INDC(NDS)-0833, 2021).", "The isomer shift is against a source of ¹⁸⁹Ir, from the density at the nucleus by a straight line that is fitted to the measured shifts of 5 sites. So few sites, none of them in an alloy, make the known error itself unsure, and three of them are complex ions, which we calculated in salts of our own choice. We haven't compared this nucleus's calculated couplings with measured ones.", "Spin–orbit coupling is left out, which can move the gradients at and beside Os and Tl. In our tests it moved some heavy elements' by next to nothing, and Bi's in Bi₂Se₃ by over half."], "structure": {"cell": {"a": 3.289, "c": 7.295}, "sites": [["Sc", "2g", 0, 0, 0.2086], ["Os", "1c", 0.5, 0.5, 0], ["Tl", "1d", 0.5, 0.5, 0.5]], "relaxed_in": "r²SCAN", "starting_structure": "a calculated one, made by putting other elements into a structure from the Materials Project or the Crystallography Open Database and relaxing it with the learned potential PET-OMat"}, "values": {"sites": {"Os": {"isomer_shift_mm_per_s": -1.1, "quadrupole_coupling_mm_per_s": 14.79, "Vzz_1e21_V_per_m2": 20.8, "asymmetry": 0, "Vzz_axis": "along c"}}}, "ground_state": {"method": "r²SCAN", "program": "dft", "energy_above_hull_meV_per_atom": 0, "magnetic_order": "none"}, "notes_on_the_results": {"notes": ["By Löwdin's projections in the DFT code, Os's d orbitals hold 7.19 electrons, and dxy + dx²−y² − (dxz + dyz)/2 − dz² is −0.11, with z along the axis of Vzz. These counts move charge from anions to cations, so they compare only between sites with like neighbours, and to about 0.03 electron. A positive imbalance makes Vzz more positive, but uneven p orbitals, which aren't counted, often outweigh it."]}, "run_times": {"this_property": ["r²SCAN single point with electric field gradients (4 atoms, 12,672 k-points): 2.3 min on 4 vCPUs (Intel Xeon).", "r²SCAN single point with electric field gradients on a coarser k-mesh as a check (4 atoms, 5,054 k-points): 55 s on 4 vCPUs (Intel Xeon).", "r²SCAN single point (4 atoms, 2,700 k-points): 17 s on 4 vCPUs (Intel Xeon).", "Together these used 14 vCPU-minutes."]}}